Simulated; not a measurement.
{"formula": "K3Ga3As4", "space_group": "Pnna", "property": "refractive index and optical absorption", "method": {"name": "r²SCAN+rVV10 by independent particles, moved to HSE06's gap, without excitons, local fields, phonons or spin–orbit coupling", "program": "dft", "known_error": "In our tests on 54 crystals with direct gaps over 1.2 eV, it missed the refractive index measured below the gap by 3% on average, while Abbe numbers were about a quarter too high, and absorption near the edge was often only half the measured."}, "notes": ["The onsets share the error of HSE06's gap. In our tests on 150 semiconductors to which it gave 1 to 4 eV, HSE06 missed the measured gap by 0.3 eV on average, and was up to about 1 eV too narrow in ionic ones.", "The remaining notes are on the crystal's structure and ground state.", "The gap in r²SCAN+rVV10 is typically 20 to 30% too narrow, by our tests."], "caution": "Some of these results are doubtful; see the notes after them.", "values": {"refractive_index_at_long_wavelengths": 2.87, "electronic_permittivity": 8.24, "refractive_index_at_589_nm": 3.39, "refractive_index_at_589_nm_by_polarisation": {"along a": 3.55, "along b": 3.13, "along c": 3.48}, "birefringence_at_long_wavelengths": 0.308, "birefringence_at_589_nm": 0.42, "abbe_number": null, "onset_of_direct_absorption_at_1_per_μm_eV": 1.85, "onset_above_band_gap_eV": 0.07, "onset_of_direct_absorption_at_10_per_μm_eV": 2.56, "direct_absorption_at_589_nm_per_μm": 3.6, "efficiency_of_an_ideal_solar_cell_0.5_μm_thick_by_direct_absorption_percent": 24.8}, "structure": {"cell": {"a": 6.614, "b": 14.84, "c": 10.632}, "sites": [["K", "4c", 0.25, 0, 0.079], ["K", "8e", 0.0636, 0.0936, 0.62], ["Ga", "4d", 0.3113, 0.25, 0.25], ["Ga", "8e", 0.0952, 0.7165, 0.611], ["As", "8e", 0.0439, 0.136, 0.3065], ["As", "8e", 0.0439, 0.1756, 0.905]], "relaxed_in": "r²SCAN+rVV10", "starting_structure": "a measured one from the Crystallography Open Database"}, "ground_state": {"method": "r²SCAN+rVV10", "program": "dft", "energy_above_hull_meV_per_atom": 0, "magnetic_order": "none"}, "notes_on_the_results": {"notes": ["Every transition is moved up by 0.29 eV, which makes the least direct gap 1.78 eV, as in HSE06. That is also its band gap.", "The transition across r²SCAN+rVV10's least direct gap, at Γ, is allowed: its Kane energy 2|p|²/m is 4.08 eV, as a mean over polarisations (12 along a, 0.00 along b and 0.00 along c). Another strong transition lies only 0.08 eV higher, and isn't counted.", "Some polarisation reaches 1 per μm at 1.81 eV, and at 1.96 eV all of them do, a spread of 0.16 eV. By axis, it is first reached at 1.81 eV along a, 1.96 eV along b and 1.85 eV along c.", "Up to 9 eV, the mean ε₂, smoothed by 0.1 eV, has a peak of 14 at 4.0 eV.", "Light of 589 nm lies above the direct gap, so the index there is the real part of a complex one, which we haven't tested and which can change fast with the wavelength. The mean index rises by 0.4075 from 656 to 486 nm, for an Abbe number of 5.9, which doesn't count, since the crystal absorbs at or near those wavelengths.", "Sunlight (AM1.5G) offers 20.1 mA/cm² above the band gap of 1.78 eV, of which a film 500 nm thick on a mirror, with no reflection at its front, absorbs 18.2. With only the radiative loss of a perfect absorber with that gap, a film's efficiency would be 24.8%.", "Spin–orbit coupling, which is left out, narrows the band gap by 0.08 eV, and may move the onsets by as much."]}, "run_times": {"this_property": ["HSE06 single point with band energies (40 atoms, 6 k-points, bands at 7 k-points): 82 s on 32 vCPUs (Intel Xeon).", "r²SCAN+rVV10 single point with independent-particle optics (40 atoms, 24 k-points, 12-point k-mesh for the optics, 439 bands, k·p interpolation between the k-points): 1.9 min on 16 vCPUs (Intel Xeon).", "r²SCAN+rVV10 single point with independent-particle optics (40 atoms, 24 k-points, 1 k-point for the optics, 60 empty bands): 1.8 min on 16 vCPUs (Intel Xeon).", "Together these used 1.7 vCPU-hours."]}}